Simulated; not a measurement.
{"formula": "YVO4", "space_group": "I4_1/amd", "property": "the electronic and static permittivities, Born charges and optical vibrations at Γ", "method": {"name": "the dielectric response, starting from the crystal as relaxed in r²SCAN+rVV10", "program": "our DFT code", "run_in": "r²SCAN+rVV10", "as_run": ["Our DFT code calculated the response to a field by perturbation theory in r²SCAN, and the vibrations at Γ from displacements in r²SCAN+rVV10, for the relaxed crystal."], "by_quantity": ["birefringence: r²SCAN, of the electrons alone, at long wavelengths; in size", "electronic permittivity: r²SCAN", "refractive index: r²SCAN, of the electrons alone, at long wavelengths"], "in_general": "Perturbation theory gives the electronic permittivity and, except in most magnets, the Born charges. Where it can't take the ground state's functional, another stands in. Harmonic vibrations give the ions' part. Against measurements, r²SCAN's electronic permittivity was typically 5% off (HSE06's 2%), at worst 31% high or 66% low, and the top frequency 3%. Across 120 crystals, r²SCAN's static permittivity was typically 4% off below 20, and 21% above. Our DFT code gives the electrons' response and force constants. A repeat uses VASP. Our own scripts take slopes where runs give only forces or Berry phases, impose symmetry and sum rules, find the modes, and apply Gonze and Lee's formulas."}, "notes": ["Our DFT code calculated the response to a field by perturbation theory in r²SCAN, and the vibrations at Γ from displacements in r²SCAN+rVV10, for the relaxed crystal."], "values": {"electronic_permittivity": "3.98 (in r²SCAN)", "static_permittivity": 10.9, "refractive_index": "1.994 (in r²SCAN)", "birefringence": "0.187 (in r²SCAN)", "lowest_optical_vibration_at_Γ_in_cm⁻¹": 82, "highest_vibration_at_Γ_without_the_longitudinal_shift_in_cm⁻¹": 920, "highest_vibration_at_Γ_with_the_longitudinal_shift_in_cm⁻¹": 974}, "structure": {"origin_choice": 2, "cell": {"a": 7.104, "c": 6.275}, "sites": [["Y", "4a", 0, 0.75, 0.125], ["V", "4b", 0, 0.25, 0.375], ["O", "16h", 0, 0.0655, 0.2013]], "relaxed_in": "r²SCAN+rVV10", "starting_structure": "a measured one from the Crystallography Open Database"}, "notes_on_the_results": {"notes": ["Electronic permittivity ε∞, with the ions held: 3.73 in the plane of a and b and 4.48 along c, with a mean of 3.98. Well below the gap and above the vibrations, the mean gives a refractive index of 1.994, and the birefringence is 0.187, with the higher index for a field along c.", "Born charges in e, as means over directions: Y +4.38, V +3.83 (principal values +3.39, +3.39 and +4.71), O −2.05 (principal values −3.88, −1.46 and −0.81).", "Static permittivity, with the ions free and the cell held: 9.09 in the plane of a and b and 14.5 along c, with a mean of 10.9. Of the 6.93 that the ions add to the mean, 2.83 comes from the vibration at 236 cm⁻¹ (kinetic energy 52% Y and 42% O), 1.68 from that at 200 cm⁻¹ (42% O, 36% Y and 22% V) and 0.95 from that at 266 cm⁻¹ (81% O and 19% Y). The polar vibrations' mean frequency, weighted by what each adds and taken over inverse squares, is 253 cm⁻¹.", "Optical vibrations at Γ, without the longitudinal shift, run from 82 to 920 cm⁻¹, and number 33. The lowest one's kinetic energy is 100% O, and the highest one's 100% O. With the field that a long polar wave brings, the highest frequency in any direction is 974 cm⁻¹, and that vibration's kinetic energy is 66% O and 33% V."]}, "run_times": {"this_calculation": ["Our DFT code, r²SCAN+rVV10 finite-difference Γ-point phonons with their ground state (12 atoms, 4×4×4 k-mesh): 2.0 min on 16 vCPUs (AMD EPYC).", "Our DFT code, r²SCAN DFPT permittivity and Born charges with their ground state (12 atoms, 4×4×4 k-mesh): 57 s on 4 vCPUs (AMD EPYC).", "Together these used 35 vCPU-minutes."]}}